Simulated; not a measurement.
{"formula": "RhNpO4", "space_group": "I4_1md", "property": "orbital make-up of the electronic states", "method": {"name": "r²SCAN+U (U = 1 eV on Np), with Löwdin's projections of the states", "program": "dft", "known_error": "We haven't tested it with a U on an f shell, and without a U another choice of orbitals often changes a share by 10 to 60% of itself, and typically moves a centre by 0.1 eV, or by 0.3 for an early metal's d and 0.7 for a metal's p."}, "notes": ["The DFT code projects the states on free atoms' orbitals, made orthogonal by Löwdin's method, and our own script averages over energy, so counts and shares are approximate.", "A shell's centre is the mean energy of the middle 80% of its filled states, over all its element's atoms, and its marks are the means around their 10% and 90% points. Its count includes its share of the bonds, so a formally empty shell has one too.", "What a shell has below the lowest energy that is counted, as in the 2s bands of N, O and F, is left out, so its count can be short.", "Energies are from the valence-band top, and states are counted down to −12 eV. A shell may have gaps between its marks, so its centre is a mean and needn't be a level. Weight in a distant band can pull a mark far out, and the centre too.", "The U lowers the filled states of the shell that it acts on and raises the empty ones, so these figures depend on its size.", "In reality the 5f states of Np are much changed by spin–orbit coupling and by correlation, which are left out, so their figures are only a rough guide.", "The shares of the highest filled and the lowest empty state are means over any states that are degenerate with them. Those within 0.3 eV can differ, since a flatter band nearby can outweigh that state.", "The rest of the states lies in shells that aren't named, such as most elements' outer s, or in no orbital, as between the atoms. Most metals' empty p shells aren't projected on, so their neighbours' counts and shares take in part of that weight.", "The d shell of Np is wide enough to take in part of the neighbours' states, so its weight in the filled states can be too high.", "The remaining notes are on the crystal's structure and ground state.", "The ground state's moments on neptunium are the spins alone, without the orbital moments that spin–orbit coupling brings. The real moments on neptunium, and their order, may be quite different, or they may vanish.", "r²SCAN+U can choose the wrong magnetic order, or give one to a crystal that really has none."], "caution": "The crystal's structure or ground state is in some doubt; see the notes after the results.", "values": {"filled_shells": {"Rh 4d": {"electrons_per_atom": 7.2, "centre_eV": -2.42, "lower_mark_eV": -5.8, "upper_mark_eV": -0.2}, "Np 6d": {"electrons_per_atom": 1.5, "centre_eV": -4.75, "lower_mark_eV": -6.2, "upper_mark_eV": -2.0}, "Np 5f": {"electrons_per_atom": 3.7, "centre_eV": -1.65, "lower_mark_eV": -4.3, "upper_mark_eV": -0.3}, "O 2p": {"electrons_per_atom": 4.6, "centre_eV": -3.89, "lower_mark_eV": -5.9, "upper_mark_eV": -1.5}}, "shares_within_0.3_eV_of_the_valence_band_top_percent": {"Rh 4d": 49, "O 2p": 27, "Np 5f": 20, "Np 6d": 2, "the rest": 1}, "shares_within_0.3_eV_of_the_conduction_band_bottom_percent": {"Np 5f": 44, "Rh 4d": 35, "O 2p": 10, "Np 6d": 3, "the rest": 9}, "shares_of_the_highest_filled_state_percent": {"Rh 4d": 52, "O 2p": 36, "Np 5f": 8, "Np 6d": 2, "the rest": 2}, "shares_of_the_lowest_empty_state_percent": {"Np 5f": 51, "Rh 4d": 33, "O 2p": 4, "Np 6d": 4, "the rest": 8}, "other_spins_edge_below_the_valence_band_top_eV": 0.0, "other_spins_edge_above_the_conduction_band_bottom_eV": 0.5, "top_and_bottom_have_opposite_spins": true}, "structure": {"cell": {"a": 6.996, "c": 6.269}, "sites": [["Rh", "4a", 0, 0, 0], ["Np", "4a", 0, 0, 0.4939], ["O", "8b", 0, 0.1876, 0.7578], ["O", "8b", 0, 0.2027, 0.2464]], "relaxed_in": "r²SCAN+U (U = 1 eV on Np)", "starting_structure": "a calculated one from the Alexandria database"}, "ground_state": {"method": "r²SCAN+U", "program": "dft", "energy_above_hull_meV_per_atom": 117, "magnetic_order": "ferromagnetic"}, "notes_on_the_results": {"notes": ["The remaining notes are on the crystal's structure and ground state.", "The electrons with a U may settle in several states, and this is the lowest that a search found in this cell."]}, "run_times": {"this_property": ["r²SCAN+U single point with density of states (12 atoms, 6×6×6 k-mesh, 12×12×12 k-mesh for the density of states, spin-polarised): 67 s on 16 vCPUs (Intel Xeon)."]}}